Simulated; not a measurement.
{"formula": "YMo6Se8", "space_group": "R-3", "property": "Bader charges", "method": {"name": "r²SCAN, with Bader's analysis of the density", "program": "our DFT code", "known_error": "In our tests on over 100 crystals, our DFT code's and VASP's mean charges of an element differed by 0.01 e in the median, and by about 0.3 e at most, in perchlorates, where our DFT code's match a calculation with all the electrons."}, "notes": ["A Bader charge is not an oxidation state: in a salt it's usually smaller, and in an alloy it also counts how the atoms share the space.", "Our own script averages the atoms' charges, and gives any maximum of the density on a bond between two like atoms of a non-metal or metalloid to those atoms.", "Electrons between the atoms, as in an electride, count as an atom's unless the density has a maximum there."], "values": {"mean_charges_e": {"Y": 1.99, "Mo": 0.82, "Se": -0.86}, "mean_basin_volumes_Å3": {"Y": 16.2, "Mo": 14.2, "Se": 26.0}}, "structure": {"cell": {"a": 9.517, "c": 11.817}, "sites": [["Y", "3a", 0, 0, 0], ["Mo", "18f", 0.0172, 0.1692, 0.4063], ["Se", "6c", 0, 0, 0.2369], ["Se", "18f", 0.005, 0.6267, 0.7486]], "relaxed_in": "r²SCAN", "starting_structure": "a calculated one from the Materials Project"}, "ground_state": {"method": "r²SCAN", "program": "our DFT code", "energy_above_hull_meV_per_atom": 13, "magnetic_order": "none"}, "notes_on_the_results": {"notes": ["The remaining notes are on the crystal's structure and ground state.", "The ground state's Fermi level lies about 0.2 eV below a gap of about 0.9 eV, with 1 hole between them for every 15 atoms."]}, "run_times": {"this_property": ["Our DFT code, r²SCAN single point with Bader charges (15 atoms, 320 k-points): 20 s on 16 vCPUs (AMD EPYC)."]}}